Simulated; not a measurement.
{"formula": "Mg2ZnSn", "space_group": "P4/mmm", "property": "Mössbauer parameters", "of": {"nucleus": "119Sn"}, "method": {"name": "r²SCAN", "program": "dft", "known_error": "In our tests its isomer shifts missed 27 measured ones by 0.12 mm/s on average, and its splittings were typically a quarter off, and too large for tin(II)."}, "notes": ["The parameters are for atoms at rest. Velocities are for the γ ray of 23.87 keV. The splitting has the sign of eQVzz, for the excited level's tabulated quadrupole moment Q of −132 mb (Stone, IAEA, INDC(NDS)-0833, 2021).", "The isomer shift is against CaSnO₃ or SnO₂, from the density at the nucleus by a straight line that is fitted to the measured shifts of 27 sites. How well it ranks similar crystals hasn't been tested.", "Spin–orbit coupling is left out, which can move the gradients at and beside Sn. In our tests it moved some heavy elements' by next to nothing, and Bi's in Bi₂Se₃ by over half.", "The remaining notes are on the crystal's structure and ground state.", "r²SCAN puts grey tin, the reference for Sn, about 0.1 eV per atom too far below white tin, the metal (against the real difference in Mehl et al., arXiv:2010.07168). So a metal's formation energy can be about 0.1 eV too high for each Sn atom, as our fit to measured intermetallics also finds, with a wide scatter. That changes its energy above the hull only where elemental Sn is a competing phase."], "values": {"sites": {"Sn": {"isomer_shift_mm_per_s": 2.11, "quadrupole_splitting_mm_per_s": 0.88, "Vzz_1e21_V_per_m2": -10.6, "asymmetry": 0, "Vzz_axis": "along c"}}}, "structure": {"cell": {"a": 4.367, "c": 4.239}, "sites": [["Mg", "2e", 0, 0.5, 0.5], ["Zn", "1a", 0, 0, 0], ["Sn", "1c", 0.5, 0.5, 0]], "relaxed_in": "r²SCAN", "starting_structure": "a calculated one from the Alexandria database"}, "ground_state": {"method": "r²SCAN", "program": "dft", "energy_above_hull_meV_per_atom": 132, "magnetic_order": "none"}, "notes_on_the_results": {"notes": ["By Löwdin's projections, Sn's valence shell holds 1.80 s and 4.09 p electrons, of which the p orbital along the axis of Vzz holds 1.45 electrons, and the two across it 1.32 each on average. These counts move charge from anions to cations, so they compare only between sites with like neighbours, and to about 0.03 electron. In our tests an imbalance of under 0.2 electron followed the gradient poorly. In a few test crystals an s electron was worth about +3.6 mm/s of shift, and a p electron −0.4."]}, "run_times": {"this_property": ["r²SCAN single point with electric field gradients (4 atoms, 12,312 k-points): 6 s on 16 vCPUs (AMD EPYC).", "r²SCAN single point with electric field gradients (4 atoms, 4,732 k-points): 19 s on 4 vCPUs (Intel Xeon).", "r²SCAN single point (4 atoms, 2,592 k-points): 18 s on 4 vCPUs (Intel Xeon).", "Together these used 4.1 vCPU-minutes."]}}